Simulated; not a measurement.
{"property": "adsorption energy", "adsorbate": "MeOH", "adsorbate_name": "methanol", "adsorbate_formula": "CH4O", "surface": "bare Ta(110)", "series": ["Adsorption of water and the alcohols, ROH, on bare Ta(110), changing the group R", "Adsorption of MeOH on the close-packed faces of bare metals, changing the metal"], "definition": "The energy of the slab with one adsorbate, less those of the relaxed clean slab and the free adsorbate, so that a negative one means binding. It has no zero-point, thermal or spin–orbit term.", "method": "Plane-wave PAW DFT, with a dipole correction and Gaussian smearing of 0.2 eV, extrapolated to none. r²SCAN+rVV10 relaxed the slabs at a cutoff of 570 eV with a shifted 3×3 mesh. rev-vdW-DF2, vdW-DF2 and RPBE each relaxed the lowest structure and its references again, with no search of its own (so a looser form may be lower in it) and with the slab scaled to its own lattice, at 510 eV (570 for vdW-DF2). The free adsorbate is in a box, at Γ with 0.01 eV of smearing. The DFT code's cutoffs are the middle of a smooth edge, and its single points have its search for lower electronic states. The slab's runs have no spin.", "slab": "The slab was cut from the bulk crystal, with 4 atomic layers. The lowest 2 are held at the bulk's places. Its cell has 64 Ta, and one adsorbate on one side, which is 0.81 per nm².", "search": "The learned potential PET-MAD with D3 and another learned potential proposed poses from 208 starts and 48 further moves. DFT took a few steps in 11 trials, and went on to relax 6. The search was for the whole molecule, and didn't look for its reactions, whose products may lie much lower. Starts were put in contact, so a barrier may lie between the gas and a structure here.", "known_errors": "Against 16 measured energies of NH₃ and small organic molecules on Cu, Ag, Au and Pt, r²SCAN+rVV10 failed our check. It missed them by 0.22 eV on average (31% of their mean), always binding too strongly, and changes between like cases by 0.22 eV (42%). The other methods' errors in the energies were 11% in rev-vdW-DF2, 34% in vdW-DF2 and 55% in RPBE (4 cases). Against the RPA on its own structures, on Cu, Ru, Mo and TiN, r²SCAN+rVV10 bound molecules more strongly by 0.42 eV on average (44%, in 38 cases), and atoms and radicals by 0.45 eV (12%, in 17). rev-vdW-DF2 did so by 21% and 13%. In 70 random cases, two searches that were at least as thorough as this one differed by over 0.05 eV in five (by up to 1.2 eV, or about 50%), and in a sixth only one of them found a minimum with the molecule whole. So a lower structure is missed in a few per cent or more. In 25 cases, 1.3 to 2 times the area moved the energy by 0.02 eV on average (1%), and 0.19 at most. On ten metallic faces two more held layers moved CO's and O's energies by 0.06 eV on average (2%), and by 0.13 at most.", "adsorption_energy_eV": {"r²SCAN+rVV10": -1.11, "rev-vdW-DF2": -0.91, "vdW-DF2": -0.67, "RPBE": -0.34}, "agreement": "The 4 functionals agree on the sign. They span 0.77 eV, or 69% of r²SCAN+rVV10's value.", "lower_product_from_another_start": {"about": "So in r²SCAN+rVV10 the whole adsorbate is at best metastable. The barrier to this wasn't calculated and may be high, and other products may lie lower.", "binding": "It is split into CH3O (bonded to the surface's Ta) and H (bonded to the surface's Ta). Within the adsorbate 1 O–H bond opened.", "energy_from_the_same_zero_eV": {"r²SCAN+rVV10": -3.76, "rev-vdW-DF2": -3.28, "vdW-DF2": -3.02, "RPBE": -2.54}}, "log10_of_the_desorption_rate_per_s": {"about": "Only an estimate, which takes the binding energy for the barrier. Its prefactor of 1e15 per second is assumed, and could be off by two or three powers of ten. Each 0.1 eV of error in the energy is about another, and r²SCAN+rVV10 mostly binds too strongly, so the true rate is probably higher, and may lie outside the range. A reaction may come first.", "150 °C": {"r²SCAN+rVV10": 2, "range_over_the_functionals": [2, 11]}, "300 °C": {"r²SCAN+rVV10": 5, "range_over_the_functionals": [5, 12]}}, "in_r²SCAN+rVV10": {"geometry": {"about": "A bond here is a distance within 0.4 Å of the sum of two covalent radii, or 0.3 Å with H.", "binding": "Its O is bonded to 2 Ta of the surface.", "bonds_to_the_surface": {"adsorbate O (which had bonds to 1 C and 1 H) to surface Ta": {"ang": [2.38, 2.4], "bond_index_ICOBI": [0.22, 0.21]}}, "height_of_its_lowest_O_over_the_outermost_Ta_ang": 1.94, "its_most_changed_bonds_free_and_adsorbed_ang": {"C–O": [[1.42, 1.467]], "O–H": [[0.96, 0.981]], "C–H": [[1.095, 1.088], [1.095, 1.088], [1.088, 1.088]]}, "angles_free_and_adsorbed_deg": {"at its bonded O": [[108.1], [110.3]]}, "largest_move_in_the_slab_but_for_H_ang": {"Ta": 0.11}, "shortest_distance_to_its_periodic_images_ang": 8.69}, "parts_of_the_energy_eV": {"straining_the_slab": 0.1, "straining_the_adsorbate": 0.07, "joining_the_two_in_those_shapes": -1.28}, "rVV10's_term_within_the_whole_eV": -0.25, "bader_charges_e": {"net_on_the_adsorbate's_atoms": -0.09, "at_its_closest_bonds_before_and_after": {"adsorbate O (which had bonds to 1 C and 1 H)": [-1.11, -1.25], "surface Ta": [-0.13, 0.05]}}, "dipole_of_the_free_adsorbate_debye": 1.6, "work_function_clean_and_covered_eV": [4.98, 4.22], "d_band_centre_of_the_clean_site_from_the_fermi_level_eV": {"Ta": 1.24}, "vibrations": {"about": "Harmonic and unscaled. The slab is fixed. Modes against the surface are rough, and those under 100 cm⁻¹ aren't listed.", "free_per_cm": [3829, 3113, 3035, 2982, 1507, 1494, 1472, 1373, 1172, 1082, 1041, 301], "adsorbed_per_cm": [3394, 3148, 3131, 3029, 1475, 1466, 1436, 1271, 1160, 1042, 906, 528, 256, 213, 192, 125], "change_of_zero_point_energy_on_adsorption_eV": 0.03}, "other_relaxed_structures": [{"binding": "Its O is bonded to 1 Ta of the surface.", "closest_bonds": ["adsorbate O (which had bonds to 1 C and 1 H) to surface Ta, 2.21 Å"], "energy_from_the_same_zero_eV": -1.03}], "structure": {"about": "In Å, from the slab's nearest atom, with z along the outward normal.", "cell_ang": [[11.41, 0.0, 0.0], [-3.803, 10.757, 0.0], [0.0, 0.0, 24.0]], "adsorbate": ["C 1.18 -1.15 3.09", "O 0.38 -1.40 1.88", "H 0.79 -0.27 3.59", "H 1.12 -2.04 3.73", "H 2.20 -1.00 2.75", "H -0.56 -1.54 2.12"], "nearest_atoms_of_the_slab": ["Ta 0.00 0.00 0.00", "Ta 0.97 -2.77 0.01", "Ta -2.00 -2.74 -0.10", "Ta 2.94 -0.04 -0.10", "Ta -2.84 -0.03 -0.06", "Ta 3.80 -2.75 -0.06", "Ta -0.95 -1.38 -2.27", "Ta 1.90 -1.39 -2.27", "Ta -0.93 -5.41 -0.06", "Ta 5.72 -0.03 -0.06"]}}, "as_the_other_functionals_relaxed_it": {"rev-vdW-DF2": {"lattice_longer_by_percent": 0.2, "bond_from_its_O_to_Ta_ang": 2.4}, "vdW-DF2": {"lattice_longer_by_percent": 2.7, "bond_from_its_O_to_Ta_ang": 2.51}, "RPBE": {"lattice_longer_by_percent": 1.4, "bond_from_its_O_to_Ta_ang": 2.49}}, "orbital_levels_from_the_vacuum_eV": {"about": "An empty level within 1.2 eV of the vacuum is left out.", "r²SCAN+rVV10": {"free_adsorbate": {"highest_filled": -6.6}}}, "runs_below": "They are those on the slab with its adsorbate, and any that ran out of memory. The references' had like inputs, and are left out with their warnings. The first steps were stopped after six on purpose, which the DFT code can call a failure.", "run_times": ["relaxations with a learned potential, and not DFT (70 atoms): 22 s on one shared H100.", "search for poses with the learned potential PET-MAD-S 1.6.0 and D3 (70 atoms): 553 s on 16 vCPUs (AMD EPYC).", "run in the DFT code that needed more memory, 17 runs: 223 to 1,072 s each on 8 vCPUs (AMD EPYC).", "r²SCAN+rVV10 first steps from several poses in the DFT code, 4 runs (70 atoms): 416 to 1,841 s each on 16 vCPUs (AMD EPYC).", "r²SCAN+rVV10 relaxation, 6 runs (70 atoms): 241 to 1,420 s each on 16 vCPUs (AMD EPYC).", "r²SCAN+rVV10 forces at displaced structures, for vibrations, in the DFT code (70 atoms): 6,351 s on 16 vCPUs (Intel Xeon).", "r²SCAN+rVV10 single point (70 atoms): 812 s on 16 vCPUs (AMD EPYC).", "r²SCAN+rVV10 single point, 2 runs (70 atoms): 938 to 1,172 s each on 8 vCPUs (AMD EPYC).", "rev-vdW-DF2 relaxation, 2 runs (70 atoms): 557 to 624 s each on 8 vCPUs (AMD EPYC).", "rev-vdW-DF2 single point, 2 runs (70 atoms): 167 to 239 s each on 8 vCPUs (AMD EPYC).", "vdW-DF2 relaxation, 2 runs (70 atoms): 419 to 824 s each on 16 vCPUs (AMD EPYC).", "vdW-DF2 single point, 2 runs (70 atoms): 283 to 306 s each on 8 vCPUs (AMD EPYC).", "RPBE relaxation, 2 runs (70 atoms): 547 to 656 s each on 8 vCPUs (AMD EPYC).", "RPBE single point, 2 runs (70 atoms): 160 to 180 s each on 8 vCPUs (AMD EPYC)."]}